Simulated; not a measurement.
{"formula": "ZrHg3", "space_group": "Pm-3m", "property": "surface energy and work function", "of": {"face": "(1 1 1)", "termination": "ZrHg3, with ZrHg3 at 2.54 Å beneath it as cut"}, "method": {"name": "r²SCAN on a slab", "program": "dft", "known_error": "In our r²SCAN tests, work functions were 0.2 eV too low on average and up to 0.7 (37 faces of 16 crystals), and five elements' mean surface energies within 21% of measurement; compounds' are untested."}, "notes": ["The surface stress is rough: in our test on one face of a metal, it went from 0.8 to 1.9 N/m with the mesh and the thickness.", "The cut breaks 17.8 Hg–Hg (3.12 Å) and 17.8 Zr–Hg (3.12 Å) bonds per nm², for the two new faces together.", "The slab is bare and stoichiometric. A learned potential (PET-OMat) chose its cut and starting positions, from which r²SCAN relaxed it. A reconstruction may have been missed, and no other thickness was tried.", "The values leave out spin–orbit coupling."], "caution": "The crystal's structure or ground state is in some doubt; see the notes after the results.", "values": {"surface_energy_J_per_m2": 0.86, "work_function_eV": 4.12, "tensile_surface_stress_averaged_over_directions_N_per_m": 1.5, "outer_atoms_move_out_from_slab_middle_A": {"Hg": 0.21, "Zr": -0.37}}, "structure": {"cell": {"a": 4.409}, "sites": [["Zr", "1a", 0, 0, 0], ["Hg", "3c", 0, 0.5, 0.5]], "relaxed_in": "r²SCAN", "starting_structure": "a measured one from the Crystallography Open Database", "slab": {"atoms": 24, "thickness_A": 15.3, "surface_cell": {"a": 6.23, "b": 6.23, "gamma": 60.0}}}, "ground_state": {"method": "r²SCAN", "program": "dft", "energy_above_hull_meV_per_atom": 6, "magnetic_order": "none"}, "notes_on_the_results": {"notes": ["The remaining notes are on the crystal's structure and ground state.", "Learned potentials relaxed some other structures of this formula and put them higher, and DFT didn't calculate them, so one may still be lower."]}, "run_times": {"this_property": ["The learned potential PET-OMat, first guess at the structure, which DFT may not use (4 atoms): 6 s on 4 vCPUs (AMD EPYC).", "The learned potential PET-OMat, screening and relaxations of candidate slabs, 3 runs (at most 112 atoms): from 25 s (1 face) to 1.9 min (9 faces) on 16 vCPUs (Intel Xeon), summing to 2.7 min.", "r²SCAN relaxation in a fixed cell, 5 runs (cell with vacuum): from 18 s (24 atoms, 36 k-points, 4 steps) to 55 s (20 atoms, 54 k-points, 5 steps) on 16 vCPUs, summing to 3.2 min.", "r²SCAN single point, 5 runs (cell with vacuum): from 14 s (24 atoms, 81 k-points) to 38 s (20 atoms, 117 k-points) on 16 vCPUs (AMD EPYC), summing to 2.2 min.", "r²SCAN single point, 4 runs: from 19 s (4 atoms, 2,535 k-points) to 46 s (4 atoms, 2,457 k-points) on 4 vCPUs (Intel Xeon), summing to 2.3 min.", "Together these used 2.3 vCPU-hours.", "These runs were for 5 cuts of its faces together."]}}